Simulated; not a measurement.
{"formula": "NaP", "space_group": "P2_12_12_1", "property": "relaxed structure and formation energy", "method": {"name": "r²SCAN", "program": "dft", "known_error": "On compounds other than oxides and halides in our tests, it missed measured formation enthalpies by 0.06 eV per atom and volumes by 1.6% on average. Its competing phases and elements may have used any of our builds. Put on one zero, their energies agreed within 0.13 meV per atom in nine of ten, but about one magnetic run in fifty ended in another state."}, "notes": ["A learned potential took the relaxation's first steps, and DFT finished it. No distortion of lower symmetry was looked for, except any that an order of spins or orbitals brings, so the crystal may be unstable against one.", "The hull is built from a list of measured and predicted phases of these elements, in the same method. Most of those were relaxed by a learned potential and then loosely by DFT, which in a few left the potential's cell as it was.", "A label such as Na1 counts that element's sites, in the structure's order.", "The formation energy is relative to bcc Na and black P (measured enthalpies usually start from red P or else from white P, which lies higher).", "The gap in r²SCAN is typically 20 to 30% too narrow, by our tests."], "values": {"formation_energy_eV_per_atom": -0.511, "energy_above_hull_meV_per_atom": 0, "cohesive_energy_eV_per_atom": 2.74, "band_gap_eV": 1.19, "gap_is_direct": false, "least_direct_gap_eV": 1.23, "density_g_per_cm3": 2.11, "volume_Å3_per_atom": 21.27, "magnetic_order": "none", "dimensions_of_bonding": 3, "is_polar": false, "nearest_neighbours_Å": {"P–P": 2.22, "Na–P": 2.87}, "neighbours": {"Na1": "6 P at 2.92 to 3.08 Å [1 more P at 3.54 Å]", "Na2": "7 P (5 at 2.87 to 2.98 and 2 at 3.48 to 3.54 Å) and 4 Na (1 at 3.28, 1 at 3.30 and 2 at 3.55 Å) [1 more P at 3.69 Å]", "P1": "2 P at 2.22 and 2.25 Å (114° apart) and 6 Na at 2.87 to 3.03 Å", "P2": "2 P at 2.22 and 2.25 Å (112° apart) and 7 Na (5 at 2.96 to 3.08 and 2 at 3.48 to 3.54 Å)"}, "lowest_mixture_of_other_formulas": [{"formula": "Na5P4", "space_group": "C2/m", "share_of_atoms": 0.783, "formation_energy_eV_per_atom": -0.513, "structure_is_by_analogy": true}, {"formula": "Na3P7", "space_group": "P2_12_12_1", "share_of_atoms": 0.217, "formation_energy_eV_per_atom": -0.406, "structure_is_by_analogy": true}], "energy_above_that_mixture_meV_per_atom": -21}, "measured": ["Measured at an unlisted temperature: a = 5.643 Å, b = 6.038 Å and c = 10.142 Å (Zeitschrift für anorganische und allgemeine Chemie 456, 194, 1979; COD 1528277). The relaxed volume is 1.5% smaller. In the measured cell, the relaxed fractional coordinates put every atom within 0.04 Å of its measured place.", "Measured: volume 21.60 Å³/atom (diffraction)."], "structure": {"cell": {"a": 5.605, "b": 6.02, "c": 10.084}, "sites": [["Na", "4a", 0.1149, 0.1125, 0.4185], ["Na", "4a", 0.1557, 0.3349, 0.7843], ["P", "4a", 0.1121, 0.5566, 0.5338], ["P", "4a", 0.1543, 0.1798, 0.1166]], "relaxed_in": "r²SCAN", "before_relaxation": {"source": "a measured one from the Crystallography Open Database", "space_group": "P2_12_12_1", "cell": {"a": 5.643, "b": 6.038, "c": 10.142}, "sites": [["Na", "4a", 0.1133, 0.1162, 0.4187], ["Na", "4a", 0.1589, 0.3326, 0.7818], ["P", "4a", 0.1096, 0.5586, 0.5338], ["P", "4a", 0.152, 0.1787, 0.1159]]}}, "notes_on_the_results": {"notes": ["Through its 6 P, Na1 shares faces with 3 Na, edges with 6 Na, and corners with 12 Na (Na–P–Na 86 to 171°). Through its 7 P, Na2 shares faces with 5 Na, edges with 8 Na, and corners with 8 Na.", "Another structure of this formula, one built by analogy with a form of NaAs, in space group P2_1/c, lies 4 meV per atom below the crystal, which counts as a tie, and its volume is about 3% smaller.", "The relaxed crystal is itself among the listed phases, one from the Materials Project, and the Materials Project or the COD lists a sample in its space group.", "No moments survive from a start with parallel spins.", "The band gap is indirect, from a point near k = (0, 0.2, 0) to Γ. At their nearest, the two edges' k-points lie 0.21 Å⁻¹ apart. The least direct gap lies at Γ. Here k is in the reciprocal axes of the conventional cell."]}, "run_times": {"relaxation_and_ground_state": ["r²SCAN single point, 2 runs (16 atoms): 14 s (120 k-points) and 17 s (36 k-points, spin-polarised) on 4 vCPUs (AMD EPYC).", "r²SCAN relaxation (16 atoms, 36 k-points, 5 steps): 21 s on 4 vCPUs (AMD EPYC).", "r²SCAN single point with band energies (16 atoms, 36 k-points, bands at 67 k-points): 13 s on 16 vCPUs (AMD EPYC).", "r²SCAN single point with band energies (16 atoms, 36 k-points, bands at 11 k-points): 13 s on 4 vCPUs (AMD EPYC).", "Together these used 7.8 vCPU-minutes."]}}